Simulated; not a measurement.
{"formula": "CsHSO4", "space_group": "P2_1/c", "property": "band gap under pressure", "method": {"name": "r²SCAN, from cells of slightly less and more volume with the shape and atoms relaxed, at 0 K", "program": "dft", "known_error": "In our tests of r²SCAN on nine mostly stiff crystals without moments, the gap's dE/d ln V was on average 1.0 eV from the measured one and its dE/dP 7 meV per GPa, though a soft crystal's error per GPa can be many times that."}, "notes": ["The remaining notes are on the crystal's structure and ground state.", "The gap in r²SCAN is typically 20 to 30% too narrow, by our tests."], "values": {"gap_slope_with_pressure_meV_per_GPa": 213, "gap_slope_with_log_volume_eV": -3.79, "least_direct_gap_slope_with_log_volume_eV": -3.71, "hydrostatic_bulk_modulus_GPa": 17.7}, "structure": {"cell": {"a": 7.783, "b": 8.172, "c": 7.732, "beta": 110.61}, "sites": [["Cs", "4e", 0.2147, 0.1292, 0.2088], ["H", "4e", 0.3701, 0.7049, 0.9529], ["S", "4e", 0.2479, 0.6316, 0.2216], ["O", "4e", 0.1025, 0.7507, 0.142], ["O", "4e", 0.1951, 0.0014, 0.8167], ["O", "4e", 0.3323, 0.5729, 0.0901], ["O", "4e", 0.4134, 0.727, 0.368]], "relaxed_in": "r²SCAN", "starting_structure": "a measured one from the Crystallography Open Database"}, "ground_state": {"method": "r²SCAN", "program": "dft", "energy_above_hull_meV_per_atom": 0, "band_gap_eV": 6.28, "magnetic_order": "none"}, "notes_on_the_results": {"notes": ["With 2% less and more volume (steps of 0.02 in ln V), and the shape and atoms relaxed, the pressure changes by +0.38 and −0.33 GPa, which is a bulk modulus of 17.7 GPa. Each 1% of volume changes a by 0.22%, b by 0.23% and c by 0.41%, and the angles too.", "The r²SCAN gap changes by +77 meV when squeezed and by −75 meV when stretched, so dE/d ln V is −3.79 eV and dE/dP is 213.4 meV per GPa.", "The least direct gap changes by +75 meV when squeezed and by −74 meV when stretched, so its dE/d ln V is −3.71 eV and its dE/dP is 209.2 meV per GPa."]}, "run_times": {"this_property": ["r²SCAN relaxation in a fixed cell, 7 runs (28 atoms, 90 k-points): from 18 s (2 steps) to 60 s (8 steps) on 16 vCPUs (AMD EPYC), summing to 5.0 min.", "r²SCAN single point with band energies, 3 runs (28 atoms, 3×3×3 k-mesh, bands at 33 k-points): 12 to 15 s each on 16 vCPUs (AMD EPYC), summing to 42 s.", "Together these used 92 vCPU-minutes."]}}